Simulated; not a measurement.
{"formula": "Ag4Au4Al", "space_group": "I4/mmm", "property": "Mössbauer parameters", "of": {"nucleus": "197Au"}, "method": {"name": "r²SCAN", "program": "dft", "known_error": "Those of linear gold(I) were 11 to 38% too small, and those of square-planar gold(III) up to 1.9 mm/s off, most of all where the measured one is near zero."}, "notes": ["Spin–orbit coupling is left out, which can move the gradients at and beside Au. In our tests it moved some heavy elements' by next to nothing, and Bi's in Bi₂Se₃ by over half.", "Where the asymmetry is near 1, the signs and Vzz's axis say little."], "structure": {"cell": {"a": 9.079, "c": 3.73}, "sites": [["Ag", "8i", 0.3346, 0, 0], ["Au", "8h", 0.3394, 0.3394, 0], ["Al", "2a", 0, 0, 0]], "relaxed_in": "r²SCAN", "starting_structure": "a calculated one from the Alexandria database"}, "values": {"sites": {"Au": {"isomer_shift_mm_per_s": null, "quadrupole_splitting_mm_per_s": 0.77, "Vzz_1e21_V_per_m2": 6.31, "asymmetry": 0.99}}}, "ground_state": {"method": "r²SCAN", "program": "dft", "energy_above_hull_meV_per_atom": 37, "magnetic_order": "none"}, "notes_on_the_results": {"notes": ["The parameters are for atoms at rest. Velocities are for the γ ray of 77.3 keV. The splitting has the sign of eQVzz, for the ground level's tabulated quadrupole moment Q of +547 mb (Stone, IAEA, INDC(NDS)-0833, 2021).", "At Au the isomer shift comes out as +1.32 mm/s.", "At Au the asymmetry is so near 1 that the quadrupole splitting and Vzz have no sign.", "By Löwdin's projections in the DFT code, Au's d orbitals hold 9.74 electrons, and dxy + dx²−y² − (dxz + dyz)/2 − dz² is +0.01, with z along the axis of Vzz. These counts move charge from anions to cations, so they compare only between sites with like neighbours, and to about 0.03 electron. A positive imbalance makes Vzz more positive, but uneven p orbitals, which aren't counted, often outweigh it.", "The isomer shift is against a source in Pt, from the density at the nucleus by a straight line that is fitted to the measured shifts of 12 sites. It misses those by nearly a fifth of their range, so the shift isn't given as a value."]}, "run_times": {"this_property": ["r²SCAN single point with electric field gradients (9 atoms, 3,000 k-points): 74 s on 4 vCPUs (Intel Xeon).", "r²SCAN single point with electric field gradients on a coarser k-mesh as a check (9 atoms, 1,296 k-points): 38 s on 4 vCPUs (Intel Xeon).", "r²SCAN single point (9 atoms, 648 k-points): 31 s on 4 vCPUs (AMD EPYC).", "Together these used 9.5 vCPU-minutes."]}}